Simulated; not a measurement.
{"formula": "C6H2Cl4InN2S4", "space_group": "Cmcm", "property": "effective masses", "method": {"name": "r²SCAN+rVV10 without spin–orbit coupling or phonons, as the bare bands' conductivity masses, averaged over each edge's carriers at 300 K", "program": "The DFT code and BoltzTraP2 26.3.1", "known_error": "We have no test on magnets or on bands as narrow as its electrons' and holes', whose masses depend strongly on the functional, and whose real carriers often hop as small polarons."}, "notes": ["A carrier's mass is the harmonic mean over directions.", "The distance to the next band is the least at one k-point, among the states within 0.1 eV of the edge.", "Spin–orbit coupling on its heavy atoms can change the masses markedly.", "Spin–orbit coupling splits a degenerate valence top, and can make the holes' density-of-states mass lighter.", "The moments are held in their order, which a real crystal may have lost at 300 K. Another order, even of nearly the same energy, can halve or double a heavy mass.", "The remaining notes are on the crystal's structure and ground state.", "r²SCAN+rVV10 can choose the wrong magnetic order, or give one to a crystal that really has none."], "caution": "Some of these results are doubtful; see the notes after them.", "values": {"electron_mass_mₑ": 3.1, "electron_masses_by_direction_mₑ": {"along c": 2.1, "along a": 2.4, "along b": 11}, "electron_density_of_states_mass_mₑ": 5.2, "effective_density_of_conduction_states_at_300_K_per_cm3": 3e+20, "distance_to_the_next_conduction_band_of_its_spin_eV": 0.0, "hole_mass_mₑ": 13, "hole_masses_by_direction_mₑ": {"along a": 9.2, "along c": 15, "along b": 16}, "hole_density_of_states_mass_mₑ": 10, "effective_density_of_valence_states_at_300_K_per_cm3": 8.4e+20, "distance_to_the_next_valence_band_of_its_spin_eV": 0.0}, "structure": {"cell": {"a": 8.892, "b": 10.443, "c": 13.777}, "sites": [["In", "4c", 0, 0.0183, 0.25], ["C", "8e", 0.3383, 0, 0], ["C", "16h", 0.08, 0.4047, 0.0464], ["N", "8f", 0, 0.209, 0.1418], ["H", "8e", 0.2164, 0, 0], ["S", "16h", 0.1568, 0.2785, 0.1097], ["Cl", "8f", 0, 0.1221, 0.6066], ["Cl", "8g", 0.23, 0.5582, 0.25]], "relaxed_in": "r²SCAN+rVV10", "starting_structure": "a measured one from the Crystallography Open Database"}, "ground_state": {"method": "r²SCAN+rVV10", "program": "dft", "energy_above_hull_meV_per_atom": 249, "magnetic_order": "antiferromagnetic"}, "notes_on_the_results": {"notes": ["Two bands of one spin meet at the conduction bottom.", "Two bands of one spin meet at the valence top.", "The gap of these bands, 0.50 eV, is well under HSE06's, 0.86, so their edges may be other states than the real ones, or have other shapes.", "The magnetic cell is twice as large as the crystal's primitive cell. That folds the bands, so the next band can be the same one, brought from another wavevector.", "The remaining notes are on the crystal's structure and ground state.", "In r²SCAN+rVV10, a gap as narrow as this crystal's is often half the real one, or less."]}, "run_times": {"this_property": ["r²SCAN+rVV10 single point with band energies, 7 runs (76 atoms, 36 k-points, spin-polarised): from 66 s (bands at 16 k-points) to 6.9 min (bands at 250 k-points) on 16 vCPUs (AMD EPYC), summing to 33 min.", "BoltzTraP2, band interpolation and Boltzmann transport (76 atoms, 12 bands, 350 irreducible k-points): 3 s on 4 vCPUs (AMD EPYC).", "Together these used 8.7 vCPU-hours."]}}